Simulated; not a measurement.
{"formula": "CsNbCl6", "space_group": "C2/c", "property": "relaxed structure and formation energy", "method": {"name": "r²SCAN+rVV10", "program": "dft", "known_error": "On compounds with a large volume per atom in our tests, it missed measured formation enthalpies by 0.06 eV per atom and volumes by 1.7% on average. Its competing phases and elements may have used any of our builds. Put on one zero, their energies agreed within 0.13 meV per atom in nine of ten, but about one magnetic run in fifty ended in another state."}, "notes": ["A learned potential took the relaxation's first steps, and DFT finished it. No distortion of lower symmetry was looked for, except any that an order of spins or orbitals brings, so the crystal may be unstable against one.", "The hull is built from a list of measured and predicted phases of these elements, in the same method. Most of those were relaxed by a learned potential and then loosely by DFT, which in a few left the potential's cell as it was.", "In our tests the cohesive energies of 22 transition metals missed by 0.4 eV per atom on average, and a compound carries its elements' errors in proportion.", "A label such as Cl1 counts that element's sites, in the structure's order.", "The formation energy is relative to bcc Cs, bcc Nb and Cl₂ molecules.", "Our list of phases has no other structure of this formula, so none was compared.", "The relaxed crystal is itself among the listed phases, one from the Materials Project.", "The gap of a halide in r²SCAN+rVV10 is typically 25 to 35% too narrow, by our tests."], "values": {"formation_energy_eV_per_atom": -1.857, "energy_above_hull_meV_per_atom": 0, "cohesive_energy_eV_per_atom": 3.79, "band_gap_eV": 2.57, "gap_is_direct": false, "least_direct_gap_eV": 2.58, "density_g_per_cm3": 3.24, "volume_Å3_per_atom": 28.06, "magnetic_order": "none", "dimensions_of_bonding": 3, "is_polar": false, "nearest_neighbours_Å": {"Nb–Cl": 2.36, "Cs–Cl": 3.55}, "neighbours": {"Cs": "12 Cl at 3.55 to 3.63 Å [CsCl₁₂ anticuboctahedron]", "Nb": "6 Cl (2 at 2.36 and 4 at 2.37 Å) [NbCl₆ octahedron]", "Cl1": "1 Nb at 2.37 Å and 2 Cs at 3.62 and 3.63 Å", "Cl2": "1 Nb at 2.36 Å and 2 Cs at 3.59 and 3.63 Å", "Cl3": "1 Nb at 2.37 Å and 2 Cs at 3.55 and 3.59 Å"}, "lowest_mixture_of_other_formulas": [{"formula": "CsNb2Cl11", "space_group": "C2/m", "share_of_atoms": 0.875, "formation_energy_eV_per_atom": -1.726, "structure_is_by_analogy": true}, {"formula": "CsCl", "space_group": "Pm-3m", "share_of_atoms": 0.125, "formation_energy_eV_per_atom": -2.341, "structure_is_from": "the Materials Project"}], "energy_above_that_mixture_meV_per_atom": -55}, "structure": {"cell": {"a": 12.072, "b": 6.224, "c": 12.191, "beta": 101.36}, "sites": [["Cs", "4e", 0, 0.1054, 0.25], ["Nb", "4c", 0.25, 0.25, 0], ["Cl", "8f", 0.0794, 0.3947, 0.8971], ["Cl", "8f", 0.1508, 0.0597, 0.538], ["Cl", "8f", 0.2147, 0.4159, 0.1645]], "relaxed_in": "r²SCAN+rVV10", "before_relaxation": {"source": "a calculated one from the Materials Project", "space_group": "C2/c", "cell": {"a": 12.291, "b": 6.456, "c": 12.445, "beta": 102.13}, "sites": [["Cs", "4e", 0, 0.1151, 0.25], ["Nb", "4c", 0.25, 0.25, 0], ["Cl", "8f", 0.08, 0.3833, 0.895], ["Cl", "8f", 0.1537, 0.0501, 0.5396], ["Cl", "8f", 0.2143, 0.4158, 0.16]]}}, "notes_on_the_results": {"notes": ["No moments survive from a start with parallel spins.", "The band gap is indirect, from a point near k = (0.3, 0.1, −0.2) to the zone-boundary point k = (0.5, 0.5, −0.5). The least direct gap lies at the zone-boundary point k = (0.5, 0.5, −0.5). Here k is in the reciprocal axes of the conventional cell."]}, "run_times": {"relaxation_and_ground_state": ["The learned potential PET-MAD, first guess at the structure, which DFT may not use (16 atoms): 10 s on 4 vCPUs (AMD EPYC).", "r²SCAN+rVV10 single point, 2 runs (16 atoms): 14 s (24 k-points, spin-polarised) and 15 s (100 k-points) on 4 vCPUs (Intel Xeon 6975P-C).", "r²SCAN+rVV10 relaxation (16 atoms, 24 k-points, 5 steps): 12 s on 4 vCPUs (Intel Xeon 6975P-C).", "r²SCAN+rVV10 single point with band energies, 2 runs (16 atoms, 24 k-points): 10 s (bands at 23 k-points) and 20 s (bands at 65 k-points) on 4 vCPUs.", "Together these used 5.4 vCPU-minutes."]}}